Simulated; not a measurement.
{"material": "amorphous In₉₅Ge₅ oxide", "nominal_atomic_percent": {"Ge": 1.98, "In": 37.62, "O": 60.4}, "how_its_cells_were_made": "The learned potential PET-MAD-S 1.6 cooled 6 melts of about 101 atoms (starting temperature 3100 to 3400 K) at 68 to 230 K/ps, with its pressure corrected to DFT's, to 45% of their starting temperature, and then to 300 K in a few ps. VASP, in r²SCAN+rVV10 without spin, then relaxed each glass's atoms and volume at 0 K. Springs kept the hot anions from pairing. So fast a quench leaves more disorder than a real glass has, and the composition may really crystallise or unmix.", "remarks": ["Some of these results are doubtful; see the notes after them."], "cells": 5, "density": {"method": "The volume that VASP's r²SCAN+rVV10 gave after the learned potential's quench.", "known_error": "It was 4% from the measured density (root mean square) in 45 oxide glasses and dense films.", "g_per_cm3": 6.78}, "thermal_conductivity": {"method": "Calculated by the harmonic theory of Allen and Feldman, in r²SCAN+rVV10 without spin, by our plane-wave PAW DFT code. That relaxed each cell's atoms again at its volume, to 0.003 eV/Å, and found its force constants by perturbation theory, at 500 eV and Γ. They were interpolated to 4×4×4 wavevectors, with the long-ranged forces of the Born charges. A mode's diffusivity sums its couplings to the others by the heat flux, and we gave that sum's delta function a Gaussian's standard deviation of 0.97 to 1 meV, which is four spacings of the lower half of the modes. The modes have Bose–Einstein statistics, and the structure is frozen at every temperature. Anharmonicity, the long free paths of sound waves, any electrons' heat and a film's interfaces are left out.", "known_error": "It usually reads low, and it failed its check on films. For about 55 bulk oxide glasses at room temperature, it gave a median 0.8 of the measured value, and 0.65 to 1.1 for eight in ten. About a quarter of those were measured as diffusivities, which we multiplied by our own heat capacities. For 19 oxide and nitride films the median was 0.8 too, but that range was 0.5 to 1.6, and it predicted the changes between one laboratory's films no better than assuming none. In–Zn and In–Ga–Zn oxides read 0.45 to 0.75, and no oxide of Hf or Zr could be checked. Other temperatures are nearly unchecked, and the cold values can be much lower still, as Si₃N₄'s was at 100 K.", "numerical_tests": "In tests on three to fourteen oxide cells each, other k-points, a higher cutoff or HSE06 moved the value at 300 K by under 2%. Twice the atoms moved Al₂O₃'s by 2%, and SiO₂'s by −1 ± 8%. VASP's force constants, with our own sum, agreed within 3% in two cells.", "cautions": ["Some of these results are doubtful; see the notes after them."], "at_300_k_w_per_m_k": 0.793, "its_standard_error_over_the_cells": 0.01, "by_cell_at_300_k_w_per_m_k": {"1": 0.793, "2": 0.814, "3": 0.819, "4": 0.773, "5": 0.765}, "thermal_diffusivity_at_300_k_mm2_per_s": 0.321, "by_temperature_w_per_m_k": {"100 K": 0.449, "150 K": 0.587, "200 K": 0.683, "250 K": 0.748, "300 K": 0.793, "400 K": 0.846, "500 K": 0.874, "600 K": 0.89}, "notes_on_the_results": {"cautions": ["In cell 2, the Bragg reflections are near or over our limit for a glass, so there may be some crystalline order."]}}, "minimum_thermal_conductivity": {"method": "Cahill and Pohl's formula, for comparison, with the speeds of sound from Voigt's averages of VASP's r²SCAN+rVV10 elastic constants. For those a learned potential proposed how the ions follow a strain.", "known_error": "For about 75 oxides and nitrides, the value at 300 K was a median 1.0 times the measured one, and 0.7 to 1.6 for eight in ten. Such cells' Young's moduli average about a fifth under the measured ones, so the speeds are probably a tenth low.", "longitudinal_and_transverse_speeds_km_per_s": [4.93, 2.44], "at_300_k_w_per_m_k": 0.88, "at_high_temperature_w_per_m_k": 0.97}, "thermodynamics": {"method": "Our harmonic sums over the same r²SCAN+rVV10 modes of our DFT code, at constant volume.", "known_error": "They weren't checked against measurements. They leave out anharmonicity, expansion, the glass transition and the configurational entropy.", "heat_capacity_j_per_g_k": {"100 K": 0.166, "150 K": 0.24, "200 K": 0.295, "250 K": 0.336, "300 K": 0.364, "400 K": 0.399, "500 K": 0.419, "600 K": 0.43}, "vibrational_entropy_at_300_k_j_per_k_and_mole_of_atoms": 22.4, "zero_point_energy_mev_per_atom": 60.7}, "vibrations": {"method": "Our sums over the same harmonic r²SCAN+rVV10 modes and Allen–Feldman diffusivities of our DFT code, with the cells pooled. A participation ratio is 1 where all atoms share a mode's energy equally.", "known_error": "They weren't checked against measurements. In four cells of various glasses, VASP's wavenumbers agreed within about 5 cm⁻¹ (root mean square). So small a cell describes the lowest band poorly, and overstates a localised mode's participation ratio.", "columns": ["per cent of the modes", "their mean diffusivity in mm²/s", "per cent of the conductivity at 300 K", "their mean participation ratio at Γ", "per cent of the infrared intensity at Γ, by the Born charges of every cell"], "by_wavenumber_per_cm": {"0 to 50": [2.1, 0.806, 6.7, 0.19, 0.4], "50 to 100": [9.9, 0.472, 18.2, 0.28, 1.2], "100 to 150": [12.4, 0.417, 19.8, 0.32, 2.5], "150 to 200": [10.0, 0.374, 13.8, 0.36, 4.5], "200 to 250": [8.6, 0.246, 7.6, 0.35, 6.0], "250 to 300": [6.5, 0.177, 3.9, 0.3, 8.4], "300 to 350": [6.6, 0.22, 4.7, 0.27, 11.5], "350 to 400": [7.0, 0.27, 5.7, 0.28, 17.5], "400 to 450": [6.9, 0.301, 5.8, 0.28, 16.6], "450 to 500": [6.9, 0.285, 5.1, 0.28, 12.9], "500 to 550": [6.6, 0.257, 4.0, 0.27, 6.7], "550 to 600": [6.3, 0.209, 2.9, 0.23, 4.7], "600 to 650": [5.5, 0.127, 1.4, 0.16, 2.5], "650 to 700": [2.8, 0.066, 0.3, 0.08, 2.3], "700 to 750": [1.0, 0.03, 0.0, 0.03, 1.2], "750 to 800": [0.7, 0.013, 0.0, 0.02, 0.9], "800 to 850": [0.2, 0.003, 0.0, 0.02, 0.2]}}, "dielectric_response": {"method": "Perturbation theory in r²SCAN+rVV10 by our DFT code, on a shifted 2×2×2 mesh, with the ions' part from the harmonic modes at Γ. One soft mode can dominate that part in a cell, so these are medians over every cell.", "known_error": "These weren't themselves checked against measurements. In 356 oxide cells both constants were a median 2% above those of a method in VASP, whose static constant erred by about 25% against measured oxides. That one was 1.6 to 1.8 times too high for five of nine films with much La or Zr, and only 0.4 to 0.6 of the four highest measured constants, those of Nb₂O₅, SrTa₂O₆, LaLuO₃ and a bismuth borate.", "electronic_dielectric_constant": 4.5, "static_dielectric_constant": 16.6, "mean_born_charges_e": {"Ge": 3.49, "In": 3.25, "O": -2.15}}, "notes_on_the_results": {"remarks": ["3 of the 6 melts showed Bragg peaks at first, and ended amorphous only when cooled again, faster.", "1 of the 6 melts ended with crystallites or stacked layers, and is left out."]}, "run_times": ["r²SCAN+rVV10 relaxation, perturbation theory with a field and Allen–Feldman sums in our DFT code, 5 runs (101 atoms): 667 to 807 s each on 16 vCPUs (AMD EPYC)."]}